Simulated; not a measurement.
{"formula": "MnCu3", "space_group": "P6_3/mmc", "property": "magnetic ground state among collinear orders", "method": {"name": "r²SCAN", "program": "dft", "known_error": "On metals of V to Ni other than oxides and halides in our tests, it told rightly whether a magnet has a net moment or is an antiferromagnet in 82 of 96, made strong magnets' net moments 14% too large on average, and gave moments to 13 of 22 that have no magnetic order. Its competing phases and elements may have used one too. Put on one zero, their energies agreed within 0.13 meV per atom in nine of ten, but about one magnetic run in fifty ended in another state."}, "notes": ["The moments are spins alone, and a site's is that within a sphere whose radius is about 0.4 of its atom's shortest bond.", "r²SCAN can give a metal moments that are too large, or that the real one lacks, and can choose the wrong order."], "caution": "Some of these results are doubtful; see the notes after them.", "values": {"magnetic_order": "antiferromagnetic", "kind_of_order_is_decided_in_this_method": true, "net_moment_μB_per_formula_unit": 0.0, "site_moments_μB": {"Mn": [3.93, -3.93], "Cu": [0.08, -0.08, 0.05, -0.05]}, "list_of_orders": [{"order": "the ground state's order (spins opposed in 1/3 of the Mn–Mn pairs at 3.67 Å, 2/3 at 5.19 Å and 2/3 at 6.36 Å)", "energy_meV_per_magnetic_atom": -4.4}, {"order": "parallel spins", "energy_meV_per_magnetic_atom": 0}, {"order": "spins opposed in 1/3 of the Mn–Mn pairs at 3.67 Å, 2/3 at 5.19 Å and all at 6.36 Å", "energy_meV_per_magnetic_atom": 14.5}, {"order": "spins opposed in half of the Mn–Mn pairs at 3.67 Å, 2/3 at 5.19 Å and half at 6.36 Å", "energy_meV_per_magnetic_atom": 33}, {"order": "spins opposed in all of the Mn–Mn pairs at 3.67 Å, none at 5.19 Å and all at 6.36 Å", "energy_meV_per_magnetic_atom": 74}]}, "structure": {"cell": {"a": 5.192, "c": 4.228}, "sites": [["Mn", "2c", "1/3", "2/3", 0.25], ["Cu", "6h", 0.8363, 0.6726, 0.25]], "relaxed_in": "r²SCAN", "starting_structure": "a calculated one from the Materials Project"}, "ground_state": {"method": "r²SCAN", "program": "dft", "energy_above_hull_meV_per_atom": 35}, "notes_on_the_results": {"notes": ["By their coarse meshes of k-points, the list's energies can be several meV off.", "Spins are opposed in 1/3 of the Mn–Mn pairs at 3.67 Å and in none at 4.23 Å. The spins form (110) layers 2.6 Å apart, two up and two down.", "This is the lowest state found from seven collinear starts. The list's distances and energies, per Mn, are from rougher runs with fewer k-points, on the structure relaxed from parallel spins. With the two compared states relaxed and with the full k-points, this state lies 6.1 meV per Mn below parallel spins. The list leaves out further states, from +40 up.", "In its magnetic order, a distortion strains the crystal by up to 0.2% and shifts atoms by up to 0.03 Å, which is averaged out in the structure that is given."]}}